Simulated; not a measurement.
{"formula": "AgBi2RuO6", "space_group": "R3", "property": "band gap and magnetic moments under pressure", "method": {"name": "r²SCAN, from cells of slightly less and more volume with the shape and atoms relaxed, at 0 K", "program": "dft", "known_error": "In our tests of r²SCAN on nine mostly stiff crystals without moments, the gap's dE/d ln V was on average 1.0 eV from the measured one and its dE/dP 7 meV per GPa, though a soft crystal's error per GPa can be many times that, and those tests say nothing of a magnet's slopes."}, "notes": ["The slopes leave out spin–orbit coupling, which can change them.", "The remaining notes are on the crystal's structure and ground state.", "With spin–orbit coupling a gap in r²SCAN is usually too narrow, so it needn't be nearer the real one than the gap without.", "The magnetic orders were compared without spin–orbit coupling, which is strong on Ru, and can change which is lowest.", "r²SCAN can choose the wrong magnetic order, or give one to a crystal that really has none."], "caution": "Some of these results are doubtful; see the notes after them.", "values": {"gap_slope_with_pressure_meV_per_GPa": null, "gap_slope_with_log_volume_eV": null, "least_direct_gap_slope_with_log_volume_eV": 1.35, "log_moment_slope_with_log_volume": 0.2, "hydrostatic_bulk_modulus_GPa": 66.4}, "structure": {"cell": {"a": 5.834, "c": 14.26}, "sites": [["Ag", "3a", 0, 0, 0], ["Bi", "3a", 0, 0, 0.2371], ["Bi", "3a", 0, 0, 0.7505], ["Ru", "3a", 0, 0, 0.5366], ["O", "9b", 0.0736, 0.3526, 0.1357], ["O", "9b", 0.0718, 0.6602, 0.2946]], "relaxed_in": "r²SCAN", "starting_structure": "a calculated one from the Alexandria database"}, "ground_state": {"method": "r²SCAN", "program": "dft", "energy_above_hull_meV_per_atom": 47, "band_gap_eV": 0.75, "band_gap_with_spin_orbit_eV": 0.61, "magnetic_order": "antiferromagnetic"}, "notes_on_the_results": {"notes": ["With 2% less and more volume (steps of 0.02 in ln V), and the shape and atoms relaxed, in the same magnetic order, the pressure changes by +1.42 and −1.23 GPa, which is a bulk modulus of 66.4 GPa. Each 1% of volume changes a by 0.06% and c by 0.88%.", "The r²SCAN gap changes by −5 meV when squeezed and by +22 meV when stretched. Those make no single slope. The squeezed side alone gives a dE/d ln V of 0.27 eV and the stretched side 1.09, and neither counts as a result.", "The least direct gap changes by −23 meV when squeezed and by +30 meV when stretched, so its dE/d ln V is 1.35 eV and its dE/dP is −20.3 meV per GPa.", "The integral of the spin density's size, which is 0.27 μB per atom, changes by −0.30% when squeezed and by +0.48% when stretched, so d ln m/d ln V is 0.20.", "The remaining notes are on the crystal's structure and ground state.", "A non-collinear magnetic order, of which none was calculated, is likely to be lower.", "In its magnetic order, a distortion strains the crystal by up to 1.7% and shifts atoms by up to 0.06 Å, which is averaged out in the structure that is given.", "Without a U, the gap in r²SCAN of a compound with moments on an open d shell can be several times too narrow."]}, "run_times": {"this_property": ["r²SCAN relaxation in a fixed cell, 11 runs (20 atoms, 150 k-points, spin-polarised): from 59 s (2 steps) to 2.2 min (4 steps) on 16 vCPUs, summing to 17 min.", "r²SCAN single point with band energies, 3 runs (20 atoms, 150 k-points, spin-polarised): from 28 s (bands at 40 k-points) to 51 s (bands at 86 k-points) on 16 vCPUs (AMD EPYC), summing to 1.9 min.", "Together these used 5.1 vCPU-hours."]}}